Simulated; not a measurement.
{"formula": "Cu2MnGeSe4", "space_group": "I-42m", "property": "band gap and magnetic moments under pressure", "method": {"name": "r²SCAN, from cells of slightly less and more volume with the shape and atoms relaxed, at 0 K", "program": "dft", "known_error": "In our tests of r²SCAN on nine mostly stiff crystals without moments, the gap's dE/d ln V was on average 1.0 eV from the measured one and its dE/dP 7 meV per GPa, though a soft crystal's error per GPa can be many times that, and those tests say nothing of a magnet's slopes."}, "notes": ["The remaining notes are on the crystal's structure and ground state.", "r²SCAN can choose the wrong magnetic order, or give one to a crystal that really has none."], "caution": "The crystal's structure or ground state is in some doubt; see the notes after the results.", "structure": {"cell": {"a": 5.68, "c": 11.065}, "sites": [["Cu", "4d", 0, 0.5, 0.25], ["Mn", "2a", 0, 0, 0], ["Ge", "2b", 0, 0, 0.5], ["Se", "8i", 0.2392, 0.2392, 0.3691]], "relaxed_in": "r²SCAN", "starting_structure": "a calculated one from the Alexandria database"}, "values": {"gap_slope_with_pressure_meV_per_GPa": 43.5, "gap_slope_with_log_volume_eV": -2.81, "least_direct_gap_slope_with_log_volume_eV": -2.81, "log_moment_slope_with_log_volume": 0.1, "hydrostatic_bulk_modulus_GPa": 64.6}, "ground_state": {"method": "r²SCAN", "program": "dft", "energy_above_hull_meV_per_atom": 8, "band_gap_eV": 0.42, "magnetic_order": "antiferromagnetic"}, "notes_on_the_results": {"notes": ["With 2% less and more volume (steps of 0.02 in ln V), and the shape and atoms relaxed, in the same magnetic order, the pressure changes by +1.35 and −1.23 GPa, which is a bulk modulus of 64.6 GPa. Each 1% of volume changes a by 0.31% and c by 0.38%.", "The r²SCAN gap changes by +55 meV when squeezed and by −57 meV when stretched, so dE/d ln V is −2.81 eV and dE/dP is 43.5 meV per GPa.", "The gap stays direct, so the least direct gap has nearly the same slope.", "The integral of the spin density's size, which is 0.61 μB per atom, changes by −0.21% when squeezed and by +0.20% when stretched, so d ln m/d ln V is 0.10.", "The remaining notes are on the crystal's structure and ground state.", "Without a U, the gap in r²SCAN of a compound with moments on an open d shell can be several times too narrow."]}, "run_times": {"this_property": ["r²SCAN relaxation in a fixed cell, 7 runs (16 atoms, 120 k-points, spin-polarised): from 30 s (1 step) to 56 s (4 steps) on 16 vCPUs (AMD EPYC), summing to 5.4 min.", "r²SCAN single point with band energies, 3 runs (16 atoms, 120 k-points, spin-polarised): from 30 s (bands at 47 k-points) to 37 s (bands at 40 k-points) on 16 vCPUs (AMD EPYC), summing to 1.7 min.", "Together these used 1.9 vCPU-hours."]}}